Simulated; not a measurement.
{"material": "amorphous Ge₁₁Te₈₉", "family": "selector and phase-change alloys", "design": {"base": "Te", "second": "Ge", "second_percent": 11, "third": null, "third_percent": 0, "fourth": null, "fourth_percent": 0}, "nominal_atomic_percent": {"Ge": 11.0, "Te": 89.0}, "method": "One cell of this glass, which learned potentials quenched from the melt and DFT then relaxed. One cell's values scatter about the glass's. The melts were cooled under a load, which was chosen to bring six trial glasses near their measured densities. So fast a quench leaves more disorder than a real glass has, and the composition may really crystallise or unmix. VASP then calculated the cells in r²SCAN+rVV10 at one k-point, without spin. A cell counts as relaxed if no force is over 0.15 eV/Å. A learned potential proposes how the ions follow a strain or a field, and directions in which it slides are pinned. That can leave one cell's modulus a fifth too high. The moduli are Voigt's averages, an upper bound. Neighbours are counted within 0.4 Å of the sum of their covalent radii but not across four-membered rings, and their means are over the atoms. The mean bond length averages each kind of bond's median. The formation energy is from the elements' crystals and molecules, whose runs had their own cutoff and k-meshes, with no correction. The electrons' responses are plain r²SCAN's. The spectrum is of independent electrons on a finer mesh, with the empty bands raised by HSE06's shift. Tauc's line is fitted where α is 100,000 to 400,000 per cm. The index is at 1550 nm, from that spectrum alone. The index leaves out the defects' absorption, below the Tauc gap or under 0.25 eV in r²SCAN. A nearly gapless cell's index can be a fifth from the others'.", "check_against_measurements": {"summary": "Against measurements on chalcogenide films and glasses, this method's mean error, and its root-mean-square error in a change, were: density 3% low and 4% (32 cases, and 1 with no value); Young's modulus 14% low and 20% (32 cases); index 7% high and 11% (18 cases); dielectric constant κ 4% high and 24% (8 cases, and 2 with no value); Tauc gap 22% low and 29% (27 cases). Over amorphous materials of all sorts, they were 1% high and 2% for 50 bond lengths, and 1% high and 13% for 53 coordination numbers. Between like materials the Tauc gap did no better than predicting no change. There were too few cases to judge dielectric constant κ. No formation energy or thermal conductivity was compared.", "properties": {"density": {"bar": "met", "least_change_taken_as_resolved": "10%"}, "Young's modulus": {"bar": "missed, with an error in a change of 20%, against a bar of 13% and 44% for predicting no change", "least_change_taken_as_resolved": "22%"}, "refractive index": {"bar": "missed, with an error in a change of 11%, against a bar of 3.5% and 22% for predicting no change", "least_change_taken_as_resolved": "13%"}, "mean bond length": {"bar": "missed, with an error in a change of 2.7% among films, against a bar of 2% and 22% for predicting no change", "least_change_taken_as_resolved": "4%"}, "mean coordination number": {"bar": "missed, with an error in a change of 13% (15% among films), against a bar of 10% and 69% for predicting no change", "least_change_taken_as_resolved": "17%"}}, "failed": {"Tauc gap, between like materials": "an error in a change of 29%, against a bar of 9% and 24% for predicting no change"}}, "atoms_in_the_cell": {"Ge": 11, "Te": 89}, "density_g_per_cm3": 5.715, "youngs_modulus_gpa": 19.494, "mean_coordination": 2.36, "mean_bond_length_angstrom": 2.778, "formation_energy_ev_per_atom": 0.103, "refractive_index": 4.979, "tauc_gap_ev": 0.265, "bulk_modulus_gpa": 15.826, "shear_modulus_gpa": 7.529, "hse06_gap_between_levels_at_gamma_ev": 0.384, "failures": ["It gave no response to a field. Its gap in r²SCAN is under 0.25 eV, which is too narrow for a finite field."], "structure_from_the_learned_potential": {"cubic_cell_side_angstrom": 15.04, "positions_angstrom": {"Ge": [[6.505, 12.056, 4.896], [0.084, 7.043, 1.856], [11.524, 8.433, 1.317], [11.762, 4.246, 7.217], [10.702, 14.775, 8.505], [8.492, 13.378, 5.598], [7.915, 2.139, 11.384], [7.057, 14.369, 8.999], [6.643, 9.144, 2.467], [13.249, 9.279, 4.733], [11.51, 6.033, 8.985]], "Te": [[0.562, 9.791, 3.289], [11.958, 2.275, 9.741], [13.98, 12.258, 6.383], [1.79, 3.905, 12.138], [5.399, 2.822, 11.086], [4.578, 2.765, 7.465], [6.503, 9.08, 11.683], [12.903, 6.915, 3.385], [2.339, 1.454, 4.067], [13.412, 6.128, 10.757], [5.792, 8.194, 0.205], [12.475, 9.225, 10.861], [5.855, 4.54, 13.284], [3.555, 6.644, 1.824], [1.989, 8.034, 10.624], [7.424, 11.456, 13.578], [1.762, 7.896, 5.411], [13.796, 8.921, 14.733], [0.739, 12.424, 4.341], [12.085, 3.751, 12.222], [0.972, 6.337, 13.12], [0.709, 11.179, 12.531], [3.925, 5.231, 6.286], [2.014, 2.027, 8.331], [3.394, 10.43, 0.849], [0.538, 4.193, 9.437], [6.68, 4.311, 5.019], [10.613, 11.358, 10.984], [7.828, 0.547, 6.818], [5.779, 0.032, 14.272], [7.045, 1.663, 2.372], [14.627, 0.805, 13.382], [14.342, 4.84, 6.671], [13.038, 13.527, 9.425], [11.774, 10.766, 2.957], [14.5, 5.004, 0.187], [7.379, 11.776, 8.77], [4.469, 13.693, 4.988], [4.661, 0.182, 9.444], [8.675, 8.887, 9.845], [1.608, 5.224, 3.419], [12.223, 1.918, 1.311], [9.785, 9.854, 4.775], [2.911, 9.605, 13.135], [14.722, 7.606, 7.263], [5.119, 12.927, 12.557], [9.054, 5.906, 10.061], [14.332, 14.998, 1.003], [11.716, 1.139, 6.29], [4.984, 10.863, 10.139], [9.144, 7.157, 13.532], [8.544, 14.679, 11.115], [10.917, 1.423, 13.507], [10.53, 5.851, 5.423], [5.169, 6.987, 8.125], [8.157, 5.957, 6.844], [0.44, 10.711, 8.309], [12.366, 13.058, 12.37], [1.711, 13.169, 10.94], [3.8, 3.354, 14.915], [4.819, 8.368, 4.167], [10.35, 4.457, 1.602], [8.557, 13.885, 14.739], [10.034, 9.902, 14.353], [14.754, 1.348, 5.262], [7.74, 6.023, 0.663], [8.857, 7.84, 3.044], [11.759, 5.967, 14.421], [11.487, 8.602, 8.31], [6.186, 9.845, 6.196], [9.037, 3.101, 9.239], [14.428, 0.855, 9.866], [3.5, 13.137, 7.502], [12.095, 14.216, 4.335], [3.944, 6.121, 10.404], [8.998, 3.032, 3.83], [9.544, 14.017, 3.322], [13.396, 3.156, 3.672], [1.377, 2.797, 1.849], [2.859, 10.355, 7.054], [6.777, 11.718, 2.34], [14.372, 11.275, 1.016], [5.287, 4.041, 2.231], [4.323, 14.695, 1.647], [2.274, 12.954, 0.931], [11.139, 12.561, 14.977], [2.202, 0.212, 12.755], [8.519, 3.003, 13.745], [10.117, 12.276, 7.299]]}}, "structure_relaxed_by_dft": {"cubic_cell_side_angstrom": 15.229, "positions_angstrom": {"Ge": [[6.668, 12.305, 4.956], [0.113, 7.164, 1.802], [11.815, 8.681, 1.202], [11.839, 4.457, 7.044], [10.851, 14.816, 8.624], [8.671, 13.661, 5.634], [7.814, 2.345, 11.382], [7.176, 14.427, 9.164], [6.71, 9.274, 2.529], [13.565, 9.564, 4.703], [11.953, 5.96, 9.137]], "Te": [[0.712, 9.92, 3.292], [12.185, 2.298, 9.835], [14.408, 12.5, 6.508], [1.803, 3.894, 12.387], [5.264, 2.984, 11.178], [4.519, 2.791, 7.224], [6.552, 8.784, 11.688], [13.099, 7.23, 3.293], [2.353, 1.685, 4.048], [13.781, 6.057, 10.991], [5.672, 8.293, 0.316], [12.46, 9.058, 11.221], [5.825, 4.767, 13.308], [3.477, 6.591, 2.169], [1.745, 8.325, 10.463], [7.26, 11.469, 13.971], [1.88, 8.095, 5.645], [13.921, 9.194, 14.793], [0.906, 12.564, 4.436], [12.142, 3.691, 12.322], [0.989, 6.202, 13.621], [0.676, 11.436, 12.646], [3.703, 5.33, 6.461], [2.089, 1.998, 8.387], [3.461, 10.427, 0.694], [0.642, 4.131, 9.652], [7.095, 4.49, 5.07], [10.753, 11.311, 11.178], [7.939, 0.535, 7.04], [5.58, 0.011, 13.867], [6.997, 1.5, 2.843], [14.647, 0.602, 13.4], [14.497, 5.014, 6.798], [13.144, 13.534, 9.67], [12.093, 11.067, 2.906], [14.507, 5.0, 0.253], [7.703, 11.838, 8.854], [4.659, 13.989, 5.091], [4.739, 0.082, 9.424], [8.626, 8.25, 9.809], [1.307, 5.545, 3.662], [12.193, 2.147, 1.384], [9.9, 10.203, 4.514], [2.748, 9.692, 13.213], [14.895, 7.787, 7.42], [5.261, 12.817, 12.472], [9.718, 5.738, 10.832], [14.927, 0.068, 0.969], [12.01, 0.938, 6.53], [5.219, 10.591, 10.088], [9.121, 7.318, 13.954], [8.568, 15.081, 11.264], [10.802, 1.471, 13.703], [10.861, 6.637, 5.741], [5.214, 6.886, 8.19], [8.333, 6.318, 6.833], [0.709, 11.086, 8.552], [12.318, 13.119, 12.582], [1.872, 13.378, 11.096], [4.119, 3.311, 15.061], [5.103, 8.435, 4.412], [10.444, 4.345, 1.774], [8.558, 13.847, 14.844], [9.919, 9.923, 14.712], [14.982, 1.75, 5.394], [7.497, 6.017, 0.716], [8.975, 8.026, 3.023], [11.838, 6.082, 14.747], [11.731, 8.538, 8.522], [6.49, 10.067, 6.273], [8.939, 3.554, 9.274], [14.5, 0.751, 10.08], [3.676, 13.418, 7.57], [12.366, 14.266, 4.487], [3.653, 6.436, 10.458], [9.117, 2.806, 4.039], [9.816, 14.59, 3.457], [13.492, 3.368, 3.715], [1.319, 2.297, 1.621], [2.917, 10.402, 7.107], [6.825, 11.864, 2.397], [14.776, 11.379, 1.037], [5.158, 4.212, 2.267], [4.626, 14.743, 1.198], [2.472, 13.102, 0.727], [11.099, 12.775, 15.218], [2.128, 0.337, 12.851], [8.456, 3.107, 13.814], [10.317, 12.433, 7.258]]}}, "run_times": ["melt and quench on a learned NEP in LAMMPS, and an anneal on PET-MAD-S 1.6, 6 runs (100 atoms): 949 to 1,029 s each on 4 vCPUs (AMD EPYC).", "r²SCAN+rVV10 relaxation in VASP, 6 runs (100 atoms): 738 to 3,631 s each on 16 vCPUs (AMD EPYC, Intel Xeon).", "a step, with no result, 4 runs: 70 to 111 s each on 16 vCPUs (AMD EPYC, Intel Xeon).", "r²SCAN+rVV10 elastic constants in VASP, 6 runs (100 atoms): 1,123 to 2,410 s each on 16 vCPUs (AMD EPYC, Intel Xeon).", "HSE06 levels in VASP, 4 runs (100 atoms): 155 to 273 s each on 16 vCPUs (AMD EPYC, Intel Xeon).", "r²SCAN optical spectrum in VASP, 4 runs (100 atoms): 601 to 811 s each on 16 vCPUs (AMD EPYC, Intel Xeon)."]}